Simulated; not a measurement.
{"formula": "LaFeCuC", "space_group": "P4/nmm", "property": "altermagnetism and spin splitting", "method": {"name": "r²SCAN", "program": "dft", "known_error": "Its classing of a given order agreed with a second analysis for all 137 antiferromagnets in our tests, so it is as sure as the calculated order and structure."}, "notes": ["In the calculated order, spins are opposed in half of the Fe–Fe pairs at 2.41 Å and in all at 3.41 Å. The real crystal's pattern can be another.", "The remaining notes are on the crystal's structure and ground state.", "r²SCAN puts the magnetic metals Cr, Fe and Co too low in energy beside many of their compounds, so one that has been made can seem unstable, most of all where that element is among its competing phases.", "r²SCAN can give a metal moments that are too large, or that the real one lacks, and can choose the wrong order."], "caution": "The crystal's structure or ground state is in some doubt; see the notes after the results.", "structure": {"origin_choice": 2, "cell": {"a": 3.408, "c": 10.468}, "sites": [["La", "2c", 0.25, 0.25, 0.2435], ["Fe", "2a", 0.75, 0.25, 0], ["Cu", "2b", 0.75, 0.25, 0.5], ["C", "2c", 0.25, 0.25, 0.9006]], "relaxed_in": "r²SCAN", "starting_structure": "a calculated one from the Alexandria database"}, "values": {"is_altermagnet": false, "largest_spin_moment_within_a_sphere_μB": 1.36}, "ground_state": {"method": "r²SCAN", "program": "dft", "energy_above_hull_meV_per_atom": 161, "magnetic_order": "antiferromagnetic"}, "notes_on_the_results": {"notes": ["It isn't an altermagnet, since a translation takes one spin's atoms to the other's, which makes the two spins' bands the same at every k-point. None of the orders that were searched is one.", "The remaining notes are on the crystal's structure and ground state.", "In its magnetic order, a distortion strains the crystal by up to 1.0%, which is averaged out in the structure that is given."]}}